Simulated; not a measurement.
{"formula": "SrV2F12", "space_group": "P-4m2", "property": "effective masses", "method": {"name": "r²SCAN+rVV10 without spin–orbit coupling or phonons, as the bare bands' conductivity masses, averaged over each edge's carriers at 300 K", "program": "The DFT code and BoltzTraP2 26.3.1"}, "notes": ["A carrier's mass is the harmonic mean over directions.", "The distance to the next band is the least at one k-point, among the states within 0.1 eV of the edge.", "A density-of-states mass gives the effective density of states at 300 K, and can lie under the conductivity mass where a band isn't parabolic.", "Values are capped at 50 mₑ. A heavier mass is only rough, and the interpolation's noise can make it far too light.", "The remaining notes are on the crystal's structure and ground state.", "The gap of a halide in r²SCAN+rVV10 is typically 25 to 35% too narrow, by our tests."], "caution": "Some of these results are doubtful; see the notes after them.", "values": {"electron_mass_mₑ": 6.9, "electron_masses_by_direction_mₑ": {"in the ab plane": 4.6, "along c": "over 50"}, "electron_density_of_states_mass_mₑ": 8.4, "effective_density_of_conduction_states_at_300_K_per_cm3": 6.1e+20, "conduction_bottom_at": "Z", "distance_to_the_next_conduction_band_eV": 0.02, "hole_mass_mₑ": 30, "hole_masses_by_direction_mₑ": {"in the ab plane": "over 50", "along c": 15}, "hole_density_of_states_mass_mₑ": 16, "effective_density_of_valence_states_at_300_K_per_cm3": 1.6e+21, "valence_top_at": "M", "distance_to_the_next_valence_band_eV": 0.0}, "structure": {"cell": {"a": 5.224, "c": 8.033}, "sites": [["Sr", "1a", 0, 0, 0], ["V", "2g", 0, 0.5, 0.2717], ["F", "2g", 0, 0.5, 0.033], ["F", "2g", 0, 0.5, 0.4843], ["F", "8l", 0.2343, 0.2582, 0.2469]], "relaxed_in": "r²SCAN+rVV10", "starting_structure": "a calculated one, made by putting other elements into a structure from the Materials Project or the Crystallography Open Database and relaxing it with the learned potential PET-OMat"}, "ground_state": {"method": "r²SCAN+rVV10", "program": "dft", "energy_above_hull_meV_per_atom": 55, "magnetic_order": "none"}, "notes_on_the_results": {"notes": ["Electrons, whose edge lies at Z: 4.60 mₑ in the ab plane and over 750 along c, with a harmonic mean of 6.89. Their density-of-states mass, with all bands and valleys, is 8.38 mₑ. At the edge's own wavevector, the next band lies 0.05 eV higher. Among the states within 0.1 eV of the edge, that vertical distance falls to about 0.02 eV.", "Holes, whose edge lies at M: 58 mₑ in the ab plane and 15.0 along c, with a harmonic mean of 29.7. Their density-of-states mass, with all bands and valleys, is 16.0 mₑ. At the edge's own wavevector, the next band lies 0.13 eV lower. Among the states within 0.1 eV of the edge, that vertical distance falls to zero.", "The remaining notes are on the crystal's structure and ground state.", "The crystal lies 55 meV per atom above another structure of this formula, one built by analogy with a form of MgCr₂F₁₂, in space group P-1."], "on_the_method": {"known_error": "We have no test on bands as narrow as its electrons' and holes', whose masses depend strongly on the functional, and whose real carriers often hop as small polarons."}}, "run_times": {"this_property": ["r²SCAN+rVV10 single point with band energies (15 atoms, 36 k-points, bands at 39 k-points): 14 s on 4 vCPUs (AMD EPYC).", "r²SCAN+rVV10 single point with band energies, 3 runs (15 atoms, 36 k-points): from 10 s (bands at 121 k-points) to 17 s (bands at 320 k-points) on 16 vCPUs (AMD EPYC), summing to 42 s.", "BoltzTraP2, band interpolation and Boltzmann transport (15 atoms, 12 bands, 120 irreducible k-points): 6 s on 4 vCPUs (Intel Xeon).", "Together these used 13 vCPU-minutes."]}}